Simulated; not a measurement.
{"formula": "As2O5", "space_group": "P2_12_12_1", "property": "point defect", "of": {"defect": "O vacancy", "site": ["O", "4a", 0.0965, 0.3161, 0.5408]}, "method": {"name": "r²SCAN supercell at one k-point, searched from several starting structures in PBEsol, corrected for its size, and set against HSE06's band edges", "program": "VASP 6.6.1, with our DFT code for the band edges and the permittivity, and pydefect 0.10.1 for the correction", "known_error": "Seven anion vacancies' levels were 0.6 eV from measured ones on average; formation energies were 0.5 eV off for Schottky and Frenkel pairs, nearly all in halides, and a like calculation of neutral oxygen vacancies was 0.8 eV off."}, "notes": ["The remaining notes are on the crystal's structure and ground state.", "The gap in r²SCAN is typically 20 to 30% too narrow, by our tests."], "caution": "Some of these results are doubtful; see the notes after them.", "values": {"host_band_gap_eV": 3.77, "stable_charges": [2, 1, 0, -1, -2], "transition_levels": [{"charges": "+2/+1", "above_valence_band_eV": 2.52, "below_conduction_band_eV": 1.25}, {"charges": "+1/0", "above_valence_band_eV": 2.56, "below_conduction_band_eV": 1.21}, {"charges": "0/-1", "above_valence_band_eV": 3.23, "below_conduction_band_eV": 0.54}, {"charges": "-1/-2", "above_valence_band_eV": 3.53, "below_conduction_band_eV": 0.24}], "formation_energy_with_fermi_level_at_valence_band_top_eV": {"+2": -2.93, "+1": -0.41, "0": 2.15, "-1": 5.38, "-2": 8.91}, "formation_energy_with_fermi_level_in_mid_gap_eV": 0.84, "growth_for_these_energies": {"chemical_potentials_from_elements_at_0_K_eV": {"O": -1.03}, "in_equilibrium_with": ["solid AsO₂ from the Materials Project"]}, "unpaired_electrons": {"+2": 0, "+1": 1, "0": 0, "-1": 1, "-2": 0}, "capture_of_a_carrier": {"charge_before": 1, "captures": "hole", "zero_phonon_line_eV": 2.52, "relaxation_energy_eV": 1.57, "mean_phonon_energy_meV": 61, "huang_rhys_factor": 25.8, "classical_barrier_to_nonradiative_capture_eV": 0.14, "emission_peak_if_radiative_eV": 0.95, "emission_width_at_300_K_eV": 0.8}}, "structure": {"cell": {"a": 4.643, "b": 8.49, "c": 8.692}, "sites": [["As", "4a", 0.1156, 0.0326, 0.284], ["As", "4a", 0.1221, 0.6528, 0.902], ["O", "4a", 0.0492, 0.0049, 0.4748], ["O", "4a", 0.0965, 0.3161, 0.5408], ["O", "4a", 0.1392, 0.1088, 0.7538], ["O", "4a", 0.1755, 0.52, 0.3306], ["O", "4a", 0.2109, 0.2233, 0.2525]], "relaxed_in": "r²SCAN", "starting_structure": "a measured one from the Crystallography Open Database"}, "ground_state": {"method": "r²SCAN", "program": "our DFT code", "energy_above_hull_meV_per_atom": 0, "magnetic_order": "none"}, "notes_on_the_results": {"notes": ["Charges from +2 to −2 were calculated, in a supercell of 84 atoms whose images lie 9.7 Å apart. There, at one mean-value k-point, away from Γ, VASP relaxed 15 defect structures with PBEsol, and then, with r²SCAN, the best at each charge that the defect held. A relaxation stops, often at its first step in the second functional, once it is predicted to gain under 4 meV more in the first or 8 meV in the second, and that gain is counted. One that runs out of steps may have up to 50 meV left. The size correction (after Kumagai and Oba) uses a static permittivity of 7.9 to 10.5 by axis. Of three sites it is on the one that is lowest at a charge of +2, by 0.70 and 0.75 eV in PBEsol. Its other charges were started only there, and on another site its levels may differ. Of the five sites that O has, only three were calculated.", "Aligned by the mean electrostatic potential, HSE06's valence-band top lies 0.91 eV below r²SCAN's, and its conduction-band bottom 0.38 eV above r²SCAN's, whose gap is 2.48 eV with the supercell's settings. Unless it is said below, a deep level stays put while those edges move, so its depth changes by that edge's shift.", "At a charge of +2, its 2 nearest As (at first 1.79 Å away) move about 0.3 Å outwards. At a charge of +1, with one unpaired electron and 77% of the atoms' spin on one As and three O, its 2 nearest As (at first 1.79 Å away) move about 0.2 Å outwards. At a charge of 0, its 2 nearest As (at first 1.79 Å away) move about 0.1 Å inwards. At a charge of −1, with one unpaired electron and 74% of the atoms' spin on two As and five O, its 2 nearest As (at first 1.79 Å away) move about 0.05 Å inwards. At a charge of −2, its 2 nearest As (at first 1.79 Å away) move about 0.05 Å inwards.", "By these energies the crystal can't form from O₂ at 1000 K and 1 bar (−1.10 eV for O), so the growth that needs the least of that gas is taken, whether or not it is the best.", "At a charge of +1 the defect can capture a hole from the valence-band top, which frees 2.52 eV. The atoms then move, by 3.3 amu^½ Å in mass-weighted distance, and give 1.57 eV to phonons, so the emission peaks at 0.95 eV. Of that relaxation, 0.37 eV is the correction for the cell's size, mostly for the ions' polarisation beyond it. The motion and its forces are only those within the cell. By the forces that set off that motion, the phonons' mean energy is 61 meV, and so the Huang–Rhys factor is 26. That makes the band 0.73 eV wide at half its height in the cold, and 0.80 eV at 300 K. The two states' parabolas cross 0.14 eV up, which is the classical barrier to capture without light. Any error in HSE06's gap passes into these energies. Stiff modes rule the phonons' mean energy, so the Huang–Rhys factor is a lower bound. The hole is taken from its band's edge, though by this method it first traps itself in this crystal, by 0.84 eV, which would lower the zero-phonon line by as much. In our tests in GaN, this method's emission peaks were 0.15 to 0.9 eV too low.", "That near the conduction-band bottom, and at so high a charge, (−1/−2) may not lie in the gap at all, given the error of the correction for the cell's size.", "With the Fermi level less than 1.47 eV above the valence-band top its energy is below zero, so it would form until it had pushed the Fermi level back.", "The level (−1/−2) lies inside r²SCAN's own conduction band, and would leave the gap if it moved with that edge to HSE06's. The charge +1 is stable by only 0.02 eV, which is within this method's error, so it may not be stable at all. HSE06 often makes so wide a gap too narrow, by a few tenths of an eV or, in the widest, by over 2 eV, so levels may lie further from one edge or both than is given, and one just inside the true gap may be missed. The edges' error also passes into the formation energies of charged states, and of those with a shallow or localised carrier."]}, "run_times": {"this_property": ["Our DFT code, r²SCAN single point (28 atoms, 45 k-points): 20 s on 4 vCPUs (Intel Xeon).", "Our DFT code, HSE06 single point (28 atoms, 45 k-points): 86 s on 16 vCPUs (AMD EPYC).", "Our DFT code, r²SCAN single point with band energies (28 atoms, 72 k-points, bands at 4 k-points): 37 s on 4 vCPUs (Intel Xeon).", "Our DFT code, r²SCAN DFPT Γ-point phonons, permittivity and Born charges with their ground state (28 atoms, 54 k-points, further k-points of its own for the field's response): 2.8 min on 16 vCPUs (AMD EPYC).", "pydefect, finite-size charge corrections, 18 runs: 2 to 4 s each on 4 vCPUs, summing to 45 s.", "Its runs, timed or not, include those on the perfect crystal, and any on an element, but not those behind its hull of competing phases."]}}